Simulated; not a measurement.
{"formula": "La2NiPt3P4", "space_group": "P-4m2", "property": "optical response and colour of a metal", "method": {"name": "r²SCAN", "program": "dft", "known_error": "In our tests on 21 metals, its reflectance near 633 nm missed the measured one by 4 percentage points in the median, but by 19 to 28 in copper, TiN and AuAl₂, and in an earlier test by 38 in VN."}, "notes": ["The spectrum is that of independent particles, without local fields or spin–orbit coupling. The free electrons' damping isn't calculated, but taken as 0.1 eV. The transitions between bands are smeared by 0.1 eV, and their lifetimes, which would smooth peaks and dips, are left out.", "A reflectance is a flat surface's at normal incidence, and the colour is that of its mirror reflection in daylight. They and ε are means over polarisations. The film is free-standing and has that mean ε, and the sunlight is AM1.5G. The sphere is far smaller than the wavelength, and a value for a range is a mean over photon energy.", "r²SCAN misplaces the f levels of La, so the transitions from or to them are unreliable.", "The lowest plasmon is taken as the first energy at which ε₁ rises through zero with an ε₂ under 2, or under 5 if that zero is sharp. The strongest peak of energy loss can lie far higher. Over 8 eV ε₁ often grazes zero, so the plasmon can be many eV wide, and another zero could have counted. Its energy hasn't been tested against measurement."], "structure": {"cell": {"a": 4.3, "c": 9.474}, "sites": [["La", "2g", 0, 0.5, 0.2483], ["Ni", "1a", 0, 0, 0], ["Pt", "1b", 0.5, 0.5, 0], ["Pt", "2g", 0, 0.5, 0.6144], ["P", "1c", 0.5, 0.5, 0.5], ["P", "1d", 0, 0, 0.5], ["P", "2g", 0, 0.5, 0.8746]], "relaxed_in": "r²SCAN", "starting_structure": "a calculated one from the Alexandria database"}, "values": {"unscreened_plasma_energy_of_free_electrons_eV": 3.75, "least_unscreened_plasma_energy_over_polarisations_eV": 2.66, "polarisation_of_plasmon_and_onset": "across c", "lowest_plasmon_eV": 16.74, "interband_onset_eV": null, "reflectance_percent": {"450 nm": 42, "550 nm": 44, "633 nm": 44, "650 nm": 43}, "permittivity_at_633_nm": {"ε1": 4.4, "ε2": 14}, "interband_ε2": {"0.5 eV": 37, "0.75 eV": 33, "1 eV": 30, "1.25 eV": 19, "1.5 eV": 17, "2 eV": 14, "3 eV": 12, "5 eV": 9.9}, "colour_CIELAB": {"L*": 72, "a*": -2, "b*": 2, "C*": 3}, "sunlight_absorbed_by_an_opaque_piece_percent": 49, "daylight_through_a_10_nm_film_percent": 30, "width_of_hyperbolic_range_eV": 0.0, "absorption_of_a_small_sphere_in_water_um2_per_um3": {"400 to 700 nm": 15, "700 to 1350 nm": 7.1}, "mean_interband_ε2_from_800_to_2500_nm": 27}, "ground_state": {"method": "r²SCAN", "program": "dft", "energy_above_hull_meV_per_atom": 95, "magnetic_order": "none"}, "notes_on_the_results": {"notes": ["The free electrons' plasma energy is 3.75 eV (4.2 across c and 2.7 along c). The plasmon is given for light polarised across c, where the crystal conducts best. That polarisation's ε₁ first rises through zero at 1.41 eV, but with an ε₂ of 16 that is too damped to count as a plasmon. The lowest zero that is sharp, or has little loss, is the plasmon at 16.74 eV.", "For light polarised across c, the ε₂ of the transitions between bands is already over 1 at 0.3 eV, the lowest energy that is looked at, so no onset is given. A clear window, in which it stays under 1 just above the plasmon, is looked for only where the plasmon lies under 5 eV.", "At 633 nm, depending on the polarisation, it reflects 43% across c and 46% along c, a contrast of 3 points.", "The absorption of a small sphere of it in water has no strong, clear peak between 0.5 and 5 eV, but rises to 44 μm² per μm³ by 5 eV. The sphere's plasmon needs ε₁ near −3.5 and a small ε₂.", "From 0.50 eV to 1.13 eV, ε₁ is negative for one polarisation and positive for another, and that is the widest of several such stretches. But to count as hyperbolic it has to be larger in size than ε₂ in both, and no such range is 0.05 eV wide. Within that stretch it comes nearest at 0.68 eV, where ε is −20 + 43i across c and 14 + 28i along c."]}, "run_times": {"this_property": ["r²SCAN single point with independent-particle optics (10 atoms, 384 k-points, 192-point k-mesh for the optics, 154 bands, k·p interpolation between the k-points): 2.2 min on 4 vCPUs (AMD EPYC)."]}}